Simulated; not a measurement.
{"formula": "VCuZn3", "space_group": "C2/m", "property": "relaxed structure and formation energy", "method": {"name": "r²SCAN", "program": "dft", "known_error": "On magnetic metals in our tests, it missed measured formation enthalpies by 0.08 eV per atom and volumes by 2% on average. Its competing phases and elements may have used any of our builds. Put on one zero, their energies agreed within 0.13 meV per atom in nine of ten, but about one magnetic run in fifty ended in another state."}, "notes": ["A learned potential took the relaxation's first steps, and DFT finished it. No distortion of lower symmetry was looked for, except any that an order of spins or orbitals brings, so the crystal may be unstable against one.", "In our tests the cohesive energies of 22 transition metals missed by 0.4 eV per atom on average, and a compound carries its elements' errors in proportion.", "The states at the Fermi level are averaged over about 0.1 eV.", "A label such as Zn1 counts that element's sites, in the structure's order.", "The formation energy is relative to bcc V, fcc Cu and hcp Zn.", "Our list of phases has no other structure of this formula, so none was compared."], "caution": "Some of these results are doubtful; see the notes after them.", "structure": {"cell": {"a": 15.318, "b": 3.126, "c": 5.726, "beta": 101.07}, "sites": [["V", "4i", 0.2054, 0, 0.3616], ["Cu", "4i", 0.4001, 0, 0.9522], ["Zn", "4i", 0.003, 0, 0.2366], ["Zn", "4i", 0.1957, 0, 0.858], ["Zn", "4i", 0.4015, 0, 0.4517]], "relaxed_in": "r²SCAN", "before_relaxation": {"source": "a calculated one from the Alexandria database", "space_group": "C2/m", "cell": {"a": 15.385, "b": 3.23, "c": 5.689, "beta": 101.6}, "sites": [["V", "4i", 0.208, 0, 0.3648], ["Cu", "4i", 0.3966, 0, 0.9439], ["Zn", "4i", 0.0003, 0, 0.2364], ["Zn", "4i", 0.1951, 0, 0.8551], ["Zn", "4i", 0.3995, 0, 0.4613]]}}, "values": {"formation_energy_eV_per_atom": -0.019, "energy_above_hull_meV_per_atom": 110, "cohesive_energy_eV_per_atom": 2.61, "band_gap_eV": 0.0, "states_at_fermi_level_per_eV_per_atom": 0.38, "unenhanced_sommerfeld_coefficient_mJ_per_K2_per_mol_of_atoms": 0.89, "density_g_per_cm3": 7.67, "volume_Å3_per_atom": 13.45, "magnetic_order": "antiferromagnetic", "kind_of_order_is_decided_in_this_method": true, "net_moment_μB_per_formula_unit": 0.0, "dimensions_of_bonding": 3, "is_polar": false, "nearest_neighbours_Å": {"V–V": 2.45, "Cu–Zn": 2.53, "Zn–Zn": 2.6}, "neighbours": {"V": "4 V (2 at 2.45 and 2 at 3.13 Å), 8 Zn at 2.63 to 3.04 Å and 2 Cu at 2.68 Å", "Cu": "8 Zn at 2.53 to 2.87 Å and 2 V at 2.68 Å", "Zn1": "4 Cu (2 at 2.54 and 2 at 2.57 Å), 9 Zn at 2.60 to 3.13 Å and 1 V at 3.04 Å", "Zn2": "2 Cu at 2.53 Å, 5 Zn (4 at 2.61 and 1 at 2.99 Å) and 4 V (2 at 2.66, 1 at 2.86 and 1 at 2.88 Å)", "Zn3": "7 Zn at 2.60 to 2.96 Å, 3 V (2 at 2.63 and 1 at 2.95 Å) and 2 Cu at 2.86 and 2.87 Å"}, "shortest_distances_of_other_pairs_Å": {"Cu–Cu": 3.0}, "lowest_mixture_of_other_formulas": [{"formula": "V2Zn3", "space_group": "I4/mmm", "share_of_atoms": 0.5, "formation_energy_eV_per_atom": -0.134, "structure_is_from": "Alexandria"}, {"formula": "Cu5Zn8", "space_group": "I-43m", "share_of_atoms": 0.479, "formation_energy_eV_per_atom": -0.126, "structure_is_from": "the Materials Project"}, {"formula": "Cu3Zn", "space_group": "I4/mmm", "share_of_atoms": 0.021, "formation_energy_eV_per_atom": -0.076, "structure_is_by_analogy": true}], "energy_above_that_mixture_meV_per_atom": 110}, "notes_on_the_results": {"notes": ["The hull is built from a list of measured and predicted phases of these elements, in the same method. Most of those were relaxed by a learned potential and then loosely by DFT, which in a few left the potential's cell as it was. Where a further search of such a phase's structure and magnetic order ended lower and lowers the hull, that result counts.", "Only some starts reach its moments, and DFT often gives such a metal moments that the real one lacks, so this one's may not be real."]}, "run_times": {"relaxation_and_ground_state": ["The learned potential PET-OMat, first guess at the structure, which DFT may not use (10 atoms): 13 s on 4 vCPUs (AMD EPYC).", "r²SCAN single point, 7 runs (10 atoms): from 11 s (450 k-points, light settings) to 33 s (80 k-points, spin-polarised) on 4 vCPUs, summing to 2.4 min.", "r²SCAN single point, 29 runs: from 5 s (10 atoms, 480 k-points, light settings) to 1.9 min (20 atoms, 240 k-points, spin-polarised, light settings) on 16 vCPUs, summing to 13 min.", "r²SCAN relaxation, 4 runs: from 10 s (10 atoms, 336 k-points, 7 steps) to 32 s (20 atoms, 180 k-points, spin-polarised, 7 steps) on 16 vCPUs, summing to 96 s.", "r²SCAN single point with band energies (20 atoms, 400 k-points, bands at 268 k-points, spin-polarised): 62 s on 16 vCPUs (AMD EPYC).", "Together these used 4.4 vCPU-hours."]}}